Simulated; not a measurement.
{"formula": "Au2P3", "space_group": "C2/m", "property": "Seebeck coefficient against doping and temperature", "of": {"carriers": "holes"}, "method": {"name": "Boltzmann equation at a constant relaxation time, on HSE06's bands with spin–orbit coupling, as our own script fitted them to its levels and r²SCAN's", "program": "The DFT code and BoltzTraP2 26.3.1", "known_error": "In our tests on five undoped semimetals at 300 K, it had the wrong sign in two, and missed the measured coefficients by 8 to 79 μV/K, while it gave another, Fe₂VAl, a false gap of about 1 eV. In later tests with the DFT code on ScAs and WSi₂, whose bands overlap by over 1 eV, it had the right signs, and missed their small coefficients by up to 7 μV/K. Our only test on a doped crystal whose bands overlap by over 0.1 eV in r²SCAN was Cu₃SbSe₄, which is really a semiconductor, and there it missed measured coefficients by up to 370 μV/K."}, "notes": ["BoltzTraP2 interpolated the bands from 508 k-points that symmetry leaves distinct, and misses further points near the edges by about 1 meV.", "Each mass is that of one parabolic band with as many holes and the same conductivity or Seebeck coefficient. Those are of the holes alone, and count the undoped crystal's own among them.", "The values without an axis are for grains of all orientations side by side. In so low a symmetry the axes are the conductivity's principal ones, which are found anew at each doping and temperature.", "While one sign of carrier conducts, the coefficient depends on how the relaxation time changes with energy, and not on its length. The second set of values has scattering in proportion to the density of states, which in doped crystals missed measurements by more, nearly always falling short, and sometimes had the wrong sign. Among undoped semimetals it had the measured sign in CoSi, NbP, NbAs, TaAs and ScAs, but on r²SCAN's bands not in Fe₂VAl.", "Doping only moves the Fermi level in the static crystal's bands, which is crude at 10²¹ per cm³. Phonon drag and polarons are left out, and whether the crystal can be so doped or so heated isn't calculated."], "caution": "Some of these results are doubtful; see the notes after them.", "structure": {"cell": {"a": 5.892, "b": 14.453, "c": 4.736, "beta": 107.67}, "sites": [["Au", "4e", 0.25, 0.25, 0], ["Au", "4h", 0, 0.1099, 0.5], ["P", "4i", 0.318, 0, 0.0327], ["P", "8j", 0.1714, 0.378, 0.6789]], "relaxed_in": "r²SCAN", "starting_structure": "a measured one from the Crystallography Open Database"}, "values": {"net_doping_per_cm3": [1e+18, 1e+19, 1e+20, 1e+21], "seebeck_coefficient_microvolt_per_K": {"300 K": [-12, 20, 70, 24], "600 K": [-14, 12, 117, 45], "900 K": [-12, 6, 118, 65]}, "seebeck_coefficient_with_scattering_by_density_of_states_microvolt_per_K": {"300 K": [-78, -67, 10, 9], "600 K": [-77, -79, -21, 17], "900 K": [-73, -76, -62, 18]}, "seebeck_coefficient_by_axis_microvolt_per_K": {"best conducting": {"300 K": [-30, 21, 72, 23], "600 K": [-32, 7, 127, 42], "900 K": [-26, -2, 140, 61]}, "second": {"300 K": [34, -9, 54, 29], "600 K": [42, 23, 93, 56], "900 K": [49, 43, 38, 82]}, "third": {"300 K": [30, 68, 81, 29], "600 K": [-4, 28, 75, 49], "900 K": [-39, -20, 89, 70]}}, "conductivity_over_relaxation_time_1e18_per_ohm_m_s": {"300 K": [3.3, 3.3, 9.2, 59], "600 K": [5.2, 5.1, 9.3, 57], "900 K": [7.7, 7.6, 10, 54]}, "conductivity_over_relaxation_time_by_axis_1e18_per_ohm_m_s": {"best conducting": {"300 K": [7.0, 6.8, 22, 130], "600 K": [11, 10, 22, 130], "900 K": [16, 15, 22, 120]}, "second": {"300 K": [1.9, 2.0, 3.7, 32], "600 K": [3.2, 3.3, 3.3, 31], "900 K": [4.9, 5.0, 5.1, 29]}, "third": {"300 K": [0.9, 1.0, 1.7, 12], "600 K": [1.6, 1.6, 3.0, 12], "900 K": [2.5, 2.5, 3.2, 12]}}, "undoped_seebeck_coefficient_microvolt_per_K": {"300 K": -15, "600 K": -16, "900 K": -14}, "undoped_seebeck_coefficient_with_scattering_by_density_of_states_microvolt_per_K": {"300 K": -78, "600 K": -77, "900 K": -73}, "undoped_seebeck_coefficient_by_axis_microvolt_per_K": {"best conducting": {"300 K": -34, "600 K": -35, "900 K": -29}, "second": {"300 K": 37, "600 K": 43, "900 K": 49}, "third": {"300 K": 25, "600 K": -7, "900 K": -41}}, "undoped_conductivity_over_relaxation_time_1e18_per_ohm_m_s": {"300 K": 3.3, "600 K": 5.2, "900 K": 7.7}, "undoped_conductivity_over_relaxation_time_by_axis_1e18_per_ohm_m_s": {"best conducting": {"300 K": 7.0, "600 K": 11, "900 K": 16}, "second": {"300 K": 1.9, "600 K": 3.2, "900 K": 4.9}, "third": {"300 K": 0.89, "600 K": 1.6, "900 K": 2.6}}, "undoped_carriers_of_each_sign_per_cm3": {"300 K": 8.8e+18, "600 K": 1.6e+19, "900 K": 2.8e+19}, "fermi_level_below_the_valence_band_top_eV": {"300 K": [0.02, 0.04, 0.16, 0.45], "600 K": [0.0, 0.02, 0.13, 0.44], "900 K": [-0.03, -0.02, 0.1, 0.43]}, "conductivity_mass_in_electron_masses": {"300 K": [0.26, 0.26, 0.31, 0.48], "600 K": [0.3, 0.3, 0.33, 0.49], "900 K": [0.34, 0.34, 0.37, 0.52]}, "seebeck_mass_in_electron_masses": {"300 K": [0.42, 0.43, 0.54, 0.8], "600 K": [0.51, 0.52, 0.63, 0.76], "900 K": [0.62, 0.63, 0.69, 0.75]}, "highest_power_factor_over_relaxation_time_1e10_W_per_m_K2_s": {"300 K": 7.7, "600 K": 21, "900 K": 33}, "doping_at_that_power_factor_per_cm3": {"300 K": 3e+20, "600 K": 3e+20, "900 K": 4e+20}, "seebeck_coefficient_at_that_power_factor_microvolt_per_K": {"300 K": 58, "600 K": 94, "900 K": 110}, "with_a_coefficient_of_at_least_100_microvolt_per_K": {"highest_power_factor_over_relaxation_time_1e10_W_per_m_K2_s": {"600 K": 21}, "doping_at_that_power_factor_per_cm3": {"600 K": 3e+20}, "seebeck_coefficient_at_that_power_factor_microvolt_per_K": {"600 K": 101}}, "overlap_of_these_bands_eV": 0.09}, "ground_state": {"method": "r²SCAN", "program": "dft", "energy_above_hull_meV_per_atom": 0, "magnetic_order": "none"}, "notes_on_the_results": {"notes": ["The bands are r²SCAN's, corrected by a fit to HSE06's own levels at 41 k-points. Near the edges the fit misses a point that is left out of it by about 4 meV, on average.", "The bands have an overlap of 0.09 eV, against an overlap of 0.28 eV in r²SCAN with spin–orbit coupling. A narrow gap or an overlap can change much with the method, and these results with it. HSE06 was made self-consistent on a thin k-mesh, which can widen a narrow gap by about 0.05 eV.", "Within 0.3 eV of their top, the valence bands have maxima at Γ (one valley).", "If the real crystal has a gap, even HSE06 may leave it too narrow or closed, since the structure was relaxed without one, which can move the bonds that set it.", "The undoped crystal's own electrons and holes change the coefficient by 10 μV/K or more up to 10¹⁹ per cm³ at 300 K, up to 10²⁰ at 600 K and up to 10²⁰ at 900 K, and the second set's often at heavier doping and lower temperature too. Those values, of which some even have their sign reversed, hang on the overlap, and on giving electrons and holes the same relaxation time.", "The undoped values hang on the overlap, and the coefficient above all on the assumption that electrons and holes have the same relaxation time.", "The highest power factor is sought among the dopings of 10¹⁷ to 10²¹ per cm³ that give the coefficient the carriers' own sign, and leave the Fermi level within 0.5 eV of the overlap. At 300 and 600 K its coefficient is under 100 μV/K in size, so the carriers' own conduction of heat would leave a poor thermoelectric.", "The remaining notes are on the crystal's structure and ground state.", "The ground state's bands, in r²SCAN, touch or overlap only slightly, and that functional can close a real gap."]}, "run_times": {"this_property": ["r²SCAN+SOC single point with band energies, 8 runs (10 atoms, 280 k-points): from 20 s (bands at 5 k-points) to 60 s (bands at 115 k-points) on 16 vCPUs (AMD EPYC), summing to 4.7 min.", "Gaussian-process model of a hybrid's correction to the bands, 3 runs: 1 to 2 s each on 4 vCPUs (AMD EPYC), summing to 5 s.", "HSE06+SOC single point with band energies, 2 runs (10 atoms, 24 k-points, light settings): 6.1 min (bands at 12 k-points) and 6.9 min (bands at 18 k-points) on 16 vCPUs (AMD EPYC).", "BoltzTraP2, band interpolation and Boltzmann transport (10 atoms, 4 bands, 508 irreducible k-points): 43 s on 4 vCPUs (AMD EPYC).", "BoltzTraP2, band interpolation and search for valleys (10 atoms, 4 bands, 508 irreducible k-points): 35 s on 4 vCPUs (AMD EPYC).", "Together these used 4.8 vCPU-hours."]}}